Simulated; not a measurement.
{"formula": "Na2BeF4", "space_group": "Pnma", "property": "orbital make-up of the electronic states", "method": {"name": "r²SCAN, with Löwdin's projections of the states", "program": "our DFT code", "known_error": "In our tests on 61 crystals, our DFT code and VASP agreed within 0.05 eV on a centre and 1 point on a share nine times in ten, but another choice of orbitals often changes a share by 10 to 60% of itself, and typically moves a centre by 0.1 eV, or by 0.3 for an early metal's d and 0.7 for a metal's p."}, "notes": ["Our DFT code projects the states on free atoms' orbitals, made orthogonal by Löwdin's method, and our own script averages over energy, so counts and shares are approximate.", "A shell's centre is the mean energy of the middle 80% of its filled states, over all its element's atoms, and its marks are the means around their 10% and 90% points. Its count includes its share of the bonds, so a formally empty shell has one too.", "What a shell has below the lowest energy that is counted, as in the 2s bands of N, O and F, is left out, so its count can be short.", "Energies are from the valence-band top, and states are counted down to −12 eV. A shell may have gaps between its marks, so its centre is a mean and needn't be a level. Weight in a distant band can pull a mark far out, and the centre too.", "The shares of the highest filled and the lowest empty state are means over any states that are degenerate with them. Those within 0.3 eV can differ, since a flatter band nearby can outweigh that state.", "The remaining notes are on the crystal's structure and ground state.", "The gap of a halide in r²SCAN is typically 25 to 35% too narrow, by our tests."], "caution": "Some of these results are doubtful; see the notes after them.", "values": {"filled_shells": {"F 2p": {"electrons_per_atom": 5.7, "centre_eV": -1.19, "lower_mark_eV": -2.7, "upper_mark_eV": -0.2}}, "shares_within_0.3_eV_of_the_valence_band_top_percent": {"F 2p": 99, "the rest": 1}, "shares_within_0.3_eV_of_the_conduction_band_bottom_percent": {"F 2p": 1, "the rest": 99}, "shares_of_the_highest_filled_state_percent": {"F 2p": 100}, "shares_of_the_lowest_empty_state_percent": {"the rest": 100}}, "structure": {"cell": {"a": 10.848, "b": 6.509, "c": 4.863}, "sites": [["Na", "4a", 0, 0, 0], ["Na", "4c", 0.2213, 0.25, 0.4874], ["Be", "4c", 0.4041, 0.25, 0.9258], ["F", "4c", 0.038, 0.25, 0.696], ["F", "4c", 0.4063, 0.25, 0.2426], ["F", "8d", 0.1611, 0.5576, 0.3024]], "relaxed_in": "r²SCAN", "starting_structure": "a calculated one from the Materials Project"}, "ground_state": {"method": "r²SCAN", "program": "our DFT code", "energy_above_hull_meV_per_atom": 0, "magnetic_order": "none"}, "notes_on_the_results": {"notes": ["The rest of the states lies in shells that aren't named, such as most elements' outer s, or in no orbital, as between the atoms. At the conduction-band bottom it is so large that the named shells are a poor description. Most metals' empty p shells aren't projected on, so their neighbours' counts and shares take in part of that weight."]}, "run_times": {"this_property": ["Our DFT code, r²SCAN single point with density of states (28 atoms, 60 k-points, 540-point k-mesh for the density of states): 24 s on 16 vCPUs (AMD EPYC)."]}}